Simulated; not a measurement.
{"material": "amorphous SiO₂/largely crystalline HfO₂ with an oxide layer of 75% Be and 25% Th", "family": "dipole layers between amorphous silica and largely crystalline hafnia", "design": {"dopant": "Be", "codopant": "Th", "share": 25}, "added_cations_1e14_per_cm2": {"Be": 5.44, "Th": 1.81}, "method": "Learned potentials made this structure. NEP89 quenched the two films, and PET-MAD relaxed them, and then, with every mass set to 25 u, melted the middle of the stack at 5000 K, held it at 3200 K for 4.5 ps, cooled it to 1400 K in 9 ps and then to 100 K, and relaxed it. r²SCAN at 500 eV (PAW, Γ point, dipole correction) then relaxed it for up to 12 steps, towards 0.12 eV/Å. Atoms tagged 0 stayed where the potentials put them, and those tagged 2 moved as one body. The undoped stacks' and crystalline oxides' values were calculated beforehand in the DFT code, with the same PAW files. A threshold shift is the vacuum step of a blank, which is the same stack with a layer of HfO₂, less this stack's.", "check_against_measurements": "This method missed its check: for six elements, differences between mean shifts were 0.32 V off, where 0.25 was allowed and predicting no change gives 0.44. That supports a large change's direction, and not its size. The other quantities are unchecked. No measured shift was compared for Be. No measured shift was compared for Th.", "limits": "There is no silicon channel, gate metal or fixed charge, and the layer was put at the interface by hand. The potentials have no explicit long-range electrostatics. PET-MAD's energies favour large dipoles more than r²SCAN's do, so it probably exaggerates differences between layers. The slab's free faces can set its gap. The melt's height is fixed by an assumed volume for each oxide, which the added thickness mostly repeats.", "note": "This is one small glass. Its step scatters from glass to glass by 0.6 to 1.2 V, depending on the layer, so only the mean of many is a prediction. A state's shares are as the DFT code divides it among the atoms, and another division would give other shares.", "zero_of_the_shifts": "The blank only adds HfO₂ to HfO₂, which should shift nothing, yet its vacuum step lies 0.26 ± 0.05 V from that of the stack with no layer, for an unknown cause. So the zero of these shifts is unsure by about that much, and those from the blank were mostly more negative than the measured ones. This layer's mean shift is negative from the blank and positive from the stack with no layer, so the calculation doesn't show which way it moves a threshold.", "threshold_shift_of_all_cells_V": {"mean": -0.109, "standard_error": 0.065, "cells": 127, "mean_from_the_stack_with_no_layer": 0.157}, "r2SCAN": {"vacuum_step_hafnia_less_silica_eV": -1.967, "slab_gap_eV": 3.805, "highest_filled_state_shares": {"O": 0.94, "Si": 0.03, "Hf": 0.0, "Th": 0.0, "Be": 0.03}, "lowest_empty_state_shares": {"O": 0.39, "Si": 0.01, "Hf": 0.58, "Th": 0.03, "Be": 0.0}, "threshold_shift_V": 0.375, "largest_force_left_eV_per_angstrom": 0.107, "dopants": {"Be": {"effective_coordination_number": 3.14, "oxygen_bond_angstrom": 1.562, "share_of_its_oxygens_on_Si": 0.65, "share_of_its_oxygens_on_Hf": 0.59}, "Th": {"effective_coordination_number": 6.71, "oxygen_bond_angstrom": 2.445, "share_of_its_oxygens_on_Si": 0.5, "share_of_its_oxygens_on_Hf": 0.79}}, "Si_O_Si_bridges": 36, "oxygens_on_one_Si": 24, "O_O_bonds": 0}, "structure_from_the_learned_potentials": {"cell_angstrom": [10.5, 10.5, 28.0], "elements": "O O O Si O Si O Si O O O Si Si O Si O Si O O Si O O O Si Si O O O Si Si O Si O Si O Si O Si O Si O O Si O Si O O O O Si O O O O O O O O O O Si O Si O Si O O O O O Si O O O O O Hf O Hf Hf Hf Hf O O O O Hf O O Hf O O Hf O O Hf O O Hf O O O Hf O O O O Hf O Hf Hf O O O Hf O Hf O Hf O Hf O O Hf O O O O O O O O O O Hf Hf O Hf O Hf O O Hf O O Th O Be Th Be O O Be O O Be O Be O O O Be", "tags": "000101100101110000010110110111000110101010011011010010101100001101010001111121112211212122222212221121112121221222111212111222212112112122122112111111111111111111", "positions_angstrom": [[5.747, 2.725, 7.702], [1.735, 3.892, 5.733], [0.318, 4.396, 7.88], [6.44, 2.868, 9.164], [6.294, 5.914, 7.562], [4.839, 3.293, 11.793], [1.188, 3.56, 10.102], [0.259, 4.372, 6.252], [9.318, 0.576, 5.472], [10.166, 10.469, 18.591], [5.131, 6.697, 5.466], [5.672, 9.61, 17.979], [0.562, 4.852, 9.412], [4.079, 10.084, 17.675], [8.843, 1.992, 6.132], [10.344, 5.91, 5.849], [7.461, 5.685, 8.664], [9.013, 8.357, 6.111], [1.593, 8.544, 7.836], [4.837, 5.797, 13.418], [6.5, 4.325, 5.511], [5.534, 9.124, 10.014], [10.174, 9.929, 12.498], [5.953, 2.95, 6.113], [1.602, 7.919, 9.38], [7.462, 3.741, 14.731], [3.918, 0.04, 8.698], [9.712, 5.145, 10.276], [8.528, 5.656, 11.221], [4.234, 8.963, 9.066], [9.634, 3.344, 5.642], [9.035, 6.769, 6.313], [1.346, 0.962, 8.504], [1.408, 1.985, 15.379], [6.034, 2.728, 12.822], [6.416, 5.857, 5.932], [0.679, 8.7, 10.481], [2.049, 9.017, 6.353], [7.188, 1.592, 9.702], [10.226, 0.905, 8.535], [7.404, 6.297, 10.179], [4.352, 7.884, 7.805], [3.193, 3.701, 6.461], [1.339, 6.313, 9.36], [7.537, 3.279, 13.186], [0.735, 9.336, 5.496], [3.087, 8.255, 9.956], [3.663, 2.385, 12.422], [9.304, 1.963, 7.701], [6.074, 9.611, 11.458], [8.743, 6.346, 7.886], [9.842, 10.011, 7.808], [7.96, 4.393, 12.103], [4.4, 3.028, 5.548], [7.668, 10.145, 11.21], [3.531, 5.275, 6.942], [5.241, 3.199, 10.243], [1.532, 1.09, 16.771], [7.236, 1.981, 5.797], [2.794, 10.474, 6.46], [9.833, 9.723, 6.208], [7.792, 6.409, 5.358], [1.154, 9.463, 11.929], [5.185, 10.466, 12.492], [3.943, 6.858, 6.568], [9.839, 1.227, 10.103], [7.516, 4.09, 8.981], [9.027, 6.807, 12.214], [2.828, 7.73, 5.755], [3.059, 2.506, 7.583], [2.815, 0.906, 7.813], [3.951, 9.822, 14.903], [7.125, 4.037, 17.545], [7.207, 6.529, 16.676], [6.059, 0.583, 18.572], [9.591, 5.404, 18.425], [0.52, 5.638, 22.212], [2.125, 0.208, 11.753], [4.554, 1.16, 14.146], [8.635, 8.716, 12.406], [2.271, 8.302, 21.107], [7.519, 5.639, 22.212], [6.41, 0.61, 14.8], [6.522, 8.31, 12.354], [7.52, 6.891, 20.628], [5.504, 2.937, 18.952], [9.269, 8.302, 21.11], [5.826, 5.662, 19.115], [7.518, 4.167, 20.824], [5.766, 3.051, 21.114], [0.518, 9.417, 20.824], [9.268, 4.491, 22.639], [7.521, 0.386, 22.218], [7.517, 1.64, 20.636], [2.343, 2.492, 18.902], [0.519, 0.386, 22.218], [5.774, 9.739, 22.639], [2.269, 4.489, 22.641], [8.473, 0.689, 14.939], [6.863, 9.236, 16.916], [7.522, 9.42, 20.82], [9.034, 7.897, 18.903], [7.787, 6.179, 18.566], [4.39, 2.017, 16.218], [5.764, 1.683, 22.59], [4.168, 7.596, 16.686], [2.267, 6.931, 22.579], [0.556, 6.73, 18.537], [5.769, 6.934, 22.582], [4.018, 5.638, 22.21], [2.82, 5.129, 16.004], [4.016, 4.165, 20.822], [9.267, 9.738, 22.642], [9.271, 1.681, 22.59], [7.462, 2.154, 18.387], [2.148, 6.784, 15.099], [9.123, 9.376, 17.387], [2.266, 1.679, 22.592], [6.326, 4.984, 15.802], [5.766, 4.493, 22.636], [0.493, 1.707, 18.529], [4.606, 4.894, 17.167], [2.394, 1.387, 14.252], [2.267, 3.048, 21.116], [0.519, 6.89, 20.626], [4.019, 6.891, 20.626], [2.272, 9.736, 22.637], [8.259, 1.113, 16.921], [9.272, 6.932, 22.584], [9.861, 9.959, 15.708], [9.321, 2.736, 18.969], [0.519, 1.638, 20.634], [2.38, 8.008, 18.91], [5.58, 8.305, 18.96], [9.267, 3.051, 21.115], [4.113, 6.706, 18.495], [4.016, 1.64, 20.634], [5.772, 8.302, 21.107], [2.227, 5.695, 17.877], [4.021, 0.386, 22.217], [4.024, 9.418, 20.823], [1.694, 3.551, 15.75], [4.088, 1.633, 18.094], [0.519, 4.166, 20.824], [0.729, 2.304, 12.288], [2.355, 8.953, 16.382], [4.747, 4.905, 12.089], [2.527, 7.385, 13.664], [5.879, 8.626, 14.633], [2.158, 1.572, 12.517], [8.056, 9.248, 14.21], [4.041, 7.182, 13.355], [8.268, 0.888, 10.421], [8.568, 1.995, 13.144], [1.655, 8.359, 12.996], [10.157, 2.118, 13.273], [4.376, 4.811, 14.669], [0.483, 2.402, 10.783], [6.276, 6.228, 14.101], [0.328, 8.059, 17.083], [10.361, 1.914, 14.806], [5.636, 4.359, 18.3]]}, "structure_after_r2SCAN": {"cell_angstrom": [10.5, 10.5, 28.0], "elements": "O O O Si O Si O Si O O O Si Si O Si O Si O O Si O O O Si Si O O O Si Si O Si O Si O Si O Si O Si O O Si O Si O O O O Si O O O O O O O O O O Si O Si O Si O O O O O Si O O O O O Hf O Hf Hf Hf Hf O O O O Hf O O Hf O O Hf O O Hf O O Hf O O O Hf O O O O Hf O Hf Hf O O O Hf O Hf O Hf O Hf O O Hf O O O O O O O O O O Hf Hf O Hf O Hf O O Hf O O Th O Be Th Be O O Be O O Be O Be O O O Be", "tags": "000101100101110000010110110111000110101010011011010010101100001101010001111121112211212122222212221121112121221222111212111222212112112122122112111111111111111111", "positions_angstrom": [[5.747, 2.725, 7.702], [1.735, 3.892, 5.733], [0.318, 4.396, 7.88], [6.472, 2.84, 9.135], [6.294, 5.914, 7.562], [4.838, 3.216, 11.656], [1.334, 3.564, 10.037], [0.259, 4.372, 6.252], [9.318, 0.576, 5.472], [10.22, 10.27, 18.287], [5.131, 6.697, 5.466], [5.631, 9.502, 17.682], [0.647, 4.842, 9.387], [4.058, 9.974, 17.359], [8.843, 1.992, 6.132], [10.344, 5.91, 5.849], [7.461, 5.685, 8.664], [9.013, 8.357, 6.111], [1.593, 8.544, 7.836], [4.837, 5.737, 13.157], [6.5, 4.325, 5.511], [5.642, 9.078, 9.855], [10.205, 9.96, 12.495], [5.953, 2.95, 6.113], [1.643, 7.913, 9.377], [7.512, 3.648, 14.546], [3.918, 0.04, 8.698], [9.792, 5.08, 10.249], [8.606, 5.61, 11.17], [4.259, 8.971, 9.034], [9.634, 3.344, 5.642], [9.035, 6.769, 6.313], [1.346, 0.962, 8.504], [1.445, 1.883, 15.156], [6.063, 2.665, 12.651], [6.416, 5.857, 5.932], [0.706, 8.613, 10.551], [2.049, 9.017, 6.353], [7.249, 1.597, 9.703], [10.226, 0.905, 8.535], [7.484, 6.308, 10.172], [4.352, 7.884, 7.805], [3.193, 3.701, 6.461], [1.405, 6.31, 9.35], [7.57, 3.194, 13.01], [0.735, 9.336, 5.496], [3.117, 8.285, 9.957], [3.682, 2.333, 12.341], [9.304, 1.963, 7.701], [6.203, 9.565, 11.284], [8.743, 6.346, 7.886], [9.842, 10.011, 7.808], [7.975, 4.346, 11.976], [4.4, 3.028, 5.548], [7.797, 10.088, 11.071], [3.531, 5.275, 6.942], [5.191, 3.071, 10.116], [1.58, 0.979, 16.525], [7.236, 1.981, 5.797], [2.794, 10.474, 6.46], [9.833, 9.723, 6.208], [7.792, 6.409, 5.358], [1.187, 9.517, 11.91], [5.274, 10.403, 12.274], [3.943, 6.858, 6.568], [9.89, 1.249, 10.1], [7.516, 4.09, 8.981], [9.161, 6.72, 12.188], [2.828, 7.73, 5.755], [3.059, 2.506, 7.583], [2.815, 0.906, 7.813], [4.091, 9.74, 14.634], [7.134, 3.931, 17.273], [7.233, 6.445, 16.394], [6.062, 0.455, 18.291], [9.609, 5.266, 18.17], [0.535, 5.471, 21.914], [2.133, 0.231, 11.564], [4.662, 1.09, 13.965], [8.743, 8.628, 12.252], [2.286, 8.135, 20.81], [7.534, 5.472, 21.914], [6.556, 0.544, 14.503], [6.658, 8.251, 12.165], [7.536, 6.724, 20.331], [5.512, 2.808, 18.652], [9.284, 8.135, 20.813], [5.824, 5.552, 18.815], [7.533, 4.0, 20.527], [5.782, 2.884, 20.816], [0.534, 9.25, 20.527], [9.283, 4.324, 22.342], [7.536, 0.219, 21.92], [7.532, 1.473, 20.339], [2.344, 2.343, 18.635], [0.535, 0.218, 21.921], [5.789, 9.572, 22.342], [2.284, 4.321, 22.344], [8.615, 0.557, 14.66], [6.809, 9.12, 16.608], [7.537, 9.252, 20.523], [9.051, 7.765, 18.596], [7.798, 6.031, 18.283], [4.478, 1.905, 15.945], [5.779, 1.516, 22.293], [4.004, 7.454, 16.319], [2.283, 6.764, 22.282], [0.602, 6.579, 18.242], [5.784, 6.766, 22.284], [4.033, 5.471, 21.912], [2.839, 5.059, 15.711], [4.031, 3.998, 20.524], [9.282, 9.57, 22.345], [9.286, 1.514, 22.293], [7.468, 2.015, 18.062], [2.07, 6.594, 14.705], [9.215, 9.189, 17.06], [2.282, 1.511, 22.295], [6.335, 4.904, 15.548], [5.782, 4.326, 22.338], [0.494, 1.536, 18.259], [4.626, 4.795, 16.87], [2.396, 1.17, 14.067], [2.282, 2.881, 20.819], [0.534, 6.723, 20.329], [4.035, 6.724, 20.329], [2.287, 9.569, 22.34], [8.318, 0.926, 16.639], [9.287, 6.764, 22.286], [10.104, 9.871, 15.455], [9.322, 2.559, 18.673], [0.534, 1.471, 20.337], [2.36, 7.797, 18.707], [5.557, 8.187, 18.647], [9.282, 2.883, 20.818], [4.083, 6.626, 18.174], [4.031, 1.472, 20.337], [5.787, 8.135, 20.81], [2.224, 5.525, 17.59], [4.037, 0.218, 21.92], [4.039, 9.251, 20.526], [1.788, 3.431, 15.47], [4.086, 1.492, 17.824], [0.534, 3.998, 20.527], [0.821, 2.342, 12.203], [2.207, 8.917, 15.724], [4.768, 4.833, 11.841], [2.525, 7.27, 13.38], [5.969, 8.527, 14.43], [2.21, 1.539, 12.416], [8.18, 9.073, 14.086], [4.008, 7.093, 13.03], [8.342, 0.922, 10.426], [8.626, 1.94, 12.905], [1.762, 8.55, 13.122], [10.193, 2.135, 13.109], [4.393, 4.728, 14.387], [0.609, 2.409, 10.698], [6.268, 6.166, 13.843], [0.368, 7.879, 16.746], [10.38, 1.874, 14.628], [5.639, 4.246, 18.014]]}, "run_times": ["melt and quench of 2 cells with the learned potential PET-MAD, 64 runs (162 atoms): 2,350 to 7,315 s each on 4 vCPUs (AMD EPYC, Intel Xeon).", "r²SCAN relaxation, 128 runs (162 atoms): 141 to 1,270 s each on 16 vCPUs (AMD EPYC, Intel Xeon).", "HSE06 single point, 4 runs (162 atoms): 645 to 1,052 s each on 16 vCPUs (AMD EPYC, Intel Xeon)."]}